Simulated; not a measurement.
{"formula": "ZnInGaO4", "space_group": "R3m", "property": "point defect", "of": {"defect": "O vacancy", "site": ["O", "3a", 0, 0, 0.3553]}, "method": {"name": "r²SCAN supercell at one k-point, searched from several starting structures in PBEsol, corrected for its size, and set against HSE06's band edges, with the energies of the states that are stable or nearly so from a larger supercell of 175 atoms", "program": "VASP 6.6.1, with our DFT code for the band edges and the permittivity, and pydefect 0.10.1 for the correction", "known_error": "Seven anion vacancies' levels were 0.6 eV from measured ones on average; formation energies were 0.5 eV off for Schottky and Frenkel pairs, nearly all in halides, and a like calculation of neutral oxygen vacancies was 0.8 eV off; those tests had no larger supercell."}, "notes": ["An element's sites are numbered in the order in which the structure lists them. HSE06 often makes so wide a gap too narrow, by a few tenths of an eV or, in the widest, by over 2 eV, so levels may lie further from one edge or both than is given, and one just inside the true gap may be missed. The edges' error also passes into the formation energies of charged states, and of those with a shallow or localised carrier.", "The remaining notes are on the crystal's structure and ground state.", "The gap of an oxide of Zn, Cd, In or tetravalent Sn in r²SCAN is often half the real one."], "caution": "Some of these results are doubtful; see the notes after them.", "values": {"host_band_gap_eV": 3.01, "stable_charges": [2, 0], "further_charges_may_be_stable": true, "transition_levels": [{"charges": "+2/0", "above_valence_band_eV": 2.68, "below_conduction_band_eV": 0.33}], "formation_energy_with_fermi_level_at_valence_band_top_eV": {"+2": -3.92, "+1": -1.06, "0": 1.44}, "formation_energy_with_fermi_level_in_mid_gap_eV": -0.91, "growth_for_these_energies": {"favours_the_defect": "most", "chemical_potentials_from_elements_at_0_K_eV": {"O": -3.07}, "in_equilibrium_with": ["the phases into which the crystal would decompose, in its place", "solid ZnO from the Materials Project", "solid ZnGa₂O₄ from the Materials Project", "solid InO from Alexandria"]}, "opposite_growth": {"chemical_potentials_from_elements_at_0_K_eV": {"O": -1.1}, "in_equilibrium_with": ["the phases into which the crystal would decompose, in its place", "O₂ gas at 1000 K and 1 bar"], "adds_to_formation_energy_eV": 1.97}, "capture_of_a_carrier": {"charge_before": 0, "captures": "hole", "zero_phonon_line_eV": 2.5, "relaxation_energy_eV": 0.95, "mean_phonon_energy_meV": 35, "huang_rhys_factor": 26.8, "classical_barrier_to_nonradiative_capture_eV": 0.63, "emission_peak_if_radiative_eV": 1.55, "emission_width_at_300_K_eV": 0.56}}, "structure": {"cell": {"a": 3.311, "c": 25.764}, "sites": [["Zn", "3a", 0, 0, 0], ["In", "3a", 0, 0, 0.2157], ["Ga", "3a", 0, 0, 0.4316], ["O", "3a", 0, 0, 0.0977], ["O", "3a", 0, 0, 0.3553], ["O", "3a", 0, 0, 0.5074], ["O", "3a", 0, 0, 0.9235]], "relaxed_in": "r²SCAN", "starting_structure": "a calculated one from the Materials Project"}, "ground_state": {"method": "r²SCAN", "program": "our DFT code", "energy_above_hull_meV_per_atom": 22, "magnetic_order": "none"}, "notes_on_the_results": {"notes": ["Charges from +2 to 0 were calculated, in a supercell of 63 atoms whose images lie 9.9 Å apart. There, at one mean-value k-point, away from Γ, VASP relaxed 21 defect structures with PBEsol, and then, with r²SCAN, the best at each charge that the defect held. A relaxation stops, often at its first step in the second functional, once it is predicted to gain under 4 meV more in the first or 8 meV in the second, and that gain is counted. One that runs out of steps may have up to 50 meV left. The size correction (after Kumagai and Oba) uses a static permittivity of 9.4 to 13.0 by axis. Each of three sites of O had its own search through the charges. The numbers here are for the site O2, on which the defect costs least in r²SCAN, to within 0.1 eV, in mid-gap. Of the four sites that O has, only three were calculated.", "Aligned by the mean electrostatic potential, HSE06's valence-band top lies 0.96 eV below r²SCAN's, and its conduction-band bottom 0.29 eV above r²SCAN's, whose gap is 1.76 eV with the supercell's settings. Unless it is said below, a deep level stays put while those edges move, so its depth changes by that edge's shift.", "With r²SCAN, VASP also relaxed the states that are stable or nearly so in a larger supercell, of 175 atoms whose images lie 12.8 Å apart, and corrected them likewise. That changed their energies by −0.09 eV at +2, +0.03 eV at +1 and −0.01 eV at 0. The results include those changes, while the structures, the relaxation that follows a capture and any other state's energy are the first cell's. Counting from the valence-band top, the first cell alone gave (+2/0) at 2.63 eV.", "The level (+2/0) takes more than one electron at once (negative U), and there the charge +1 lies 0.18 eV higher.", "At a charge of +2, its nearest Ga (at first 1.97 Å away) moves about 0.3 Å outwards, and its 3 nearest Zn (at first 1.99 Å away) move about 0.3 Å outwards. At a charge of 0, its nearest Ga (at first 1.97 Å away) moves about 0.25 Å outwards, and its 3 nearest Zn (at first 1.99 Å away) move about 0.25 Å inwards.", "These energies put the crystal 22 meV per atom above its competing phases of other formulas, which is within the functional's error, so it is taken as level with them, which narrows the chemical potentials' range or fixes them.", "At a charge of 0 the defect can capture a hole from the valence-band top, which frees 2.50 eV. The atoms then move, by 5.2 amu^½ Å in mass-weighted distance, and give 0.95 eV to phonons, so the emission peaks at 1.55 eV. Of that relaxation, 0.28 eV is the correction for the cell's size, mostly for the ions' polarisation beyond it. The motion and its forces are only those within the cell. By the forces that set off that motion, the phonons' mean energy is 35 meV, and so the Huang–Rhys factor is 27. That makes the band 0.43 eV wide at half its height in the cold, and 0.56 eV at 300 K. The two states' parabolas cross 0.63 eV up, which is the classical barrier to capture without light. Any error in HSE06's gap passes into these energies. This capture is at the level (+1/0), 2.50 eV above the valence-band top and 0.51 eV below the conduction-band bottom. That isn't among the levels above, since the state at a charge of +1 misses being stable by 0.18 eV where it comes nearest. In that state, with one unpaired electron, its nearest Ga (at first 1.97 Å away) moves about 0.25 Å outwards, and its 3 nearest Zn (at first 1.99 Å away) move about 0.1 Å outwards. Stiff modes rule the phonons' mean energy, so the Huang–Rhys factor is a lower bound. The hole is taken from its band's edge, though by this method it first traps itself in this crystal, by perhaps 0.25 eV, which would lower the zero-phonon line by as much. In our tests in GaN, this method's emission peaks were 0.15 to 0.9 eV too low.", "No run was made at a negative charge, since the search stops where PBEsol shows no level of the defect's own for more electrons, so such a state isn't ruled out.", "The levels on the other sites are only for information, and are from r²SCAN's energies in the first supercell, counted from HSE06's valence-band top. On O4 it costs 0.77 eV more in mid-gap, and has (+2/+1) at 2.18 eV; (+1/0) at 2.31 eV. On O1 it costs 1.21 eV more in mid-gap, and has (+2/+1) at 2.05 eV; (+1/0) at 2.05 eV. Another site is within 0.1 eV of the cheapest somewhere in the gap, and its donor and deepest levels may differ from the reported site's by over 0.25 eV, so the real crystal may have both sites' levels.", "O₂ is taken as no richer than at 1000 K and 1 bar, and all else is at 0 K. With the Fermi level less than 1.96 eV above the valence-band top its energy is below zero, so it would form until it had pushed the Fermi level back."]}, "run_times": {"this_property": ["Our DFT code, r²SCAN single point (7 atoms, 121 k-points): 4 s on 4 vCPUs (AMD EPYC).", "Our DFT code, HSE06 single point with band energies (7 atoms, 121 k-points, bands at 3 k-points): 31 s on 16 vCPUs (AMD EPYC).", "Our DFT code, r²SCAN single point with band energies (7 atoms, 432 k-points, bands at 4 k-points): 5 s on 4 vCPUs (AMD EPYC).", "Our DFT code, r²SCAN DFPT Γ-point phonons, permittivity and Born charges with their ground state (7 atoms, 256 k-points, 256-point k-mesh for the density and further k-points of its own for the field's response): 15 s on 16 vCPUs (AMD EPYC).", "pydefect, finite-size charge corrections, 22 runs: 2 to 3 s each on 4 vCPUs, summing to 46 s.", "Its runs, timed or not, include those on the perfect crystal, and any on an element, but not those behind its hull of competing phases."]}}